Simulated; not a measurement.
{"formula": "Ba8Mg2Ag", "space_group": "C2/m", "property": "plasma frequency and Fermi velocity", "method": {"name": "r²SCAN", "program": "The DFT code and BoltzTraP2 26.3.1", "known_error": "In our tests on 28 metals, its plasma frequencies missed the measured ones by 13% in the median and were mostly too high, most of all in the magnets Fe and FeSn, at 1.7 and 2.6 times the measured."}, "notes": ["BoltzTraP2 interpolated the bands from 2143 irreducible k-points. The sums over the Fermi surface are at 300 K, without spin–orbit coupling, averaged over magnetic domains. The plasma frequency is Drude's, unscreened. All electrons are taken to have one mean free path λ, which isn't calculated. Correlations that make electrons heavier are left out.", "These are the figures of the magnetic order that is given, and can change much with that order."], "caution": "The crystal's structure or ground state is in some doubt; see the notes after the results.", "structure": {"cell": {"a": 21.927, "b": 6.295, "c": 8.318, "beta": 107.75}, "sites": [["Ba", "4i", 0.0909, 0, 0.4263], ["Ba", "4i", 0.1516, 0, 0.9611], ["Ba", "4i", 0.2904, 0, 0.6977], ["Ba", "4i", 0.4779, 0, 0.2076], ["Mg", "4i", 0.3203, 0, 0.2836], ["Ag", "2a", 0, 0, 0]], "relaxed_in": "r²SCAN", "starting_structure": "a calculated one from the Alexandria database"}, "values": {"plasma_frequency_eV": 1.03, "rms_fermi_velocity_1e5_m_per_s": 1.6, "resistivity_times_mean_free_path_1e-16_ohm_m2": 80.3, "lowest_plasma_frequency_eV": 0.99, "highest_plasma_frequency_eV": 1.06, "resistivity_times_mean_free_path_along_best_axis_1e-16_ohm_m2": 76.0, "resistivity_times_mean_free_path_along_worst_axis_1e-16_ohm_m2": 83.0}, "ground_state": {"method": "r²SCAN", "program": "dft", "energy_above_hull_meV_per_atom": null, "magnetic_order": "antiferromagnetic"}, "notes_on_the_results": {"notes": ["The plasma frequency is 1.06 eV at 20° from a, 1.03 at 20° from the normal to the ab plane and 0.99 along b, with a root mean square of 1.03. On their own k-mesh, these sums have 0.79 states per eV and atom at the Fermi level.", "The resistivity times λ is 76.0 × 10⁻¹⁶ Ω m² at 12° from the normal to the bc plane, 82.4 at 12° from c and 83.0 along b, with a harmonic mean of 80.3.", "The remaining notes are on the crystal's structure and ground state.", "Each spin is spread over several atoms or lies between them. The spin density's absolute value adds up to 4.85 μB per formula unit, and the moments within atomic spheres, without their signs, to 0.39. The state that counts as parallel spins has a net moment of 1.71 μB per formula unit, though part of that state's own spin density is opposed, so that its absolute value adds up to 4.18. DFT often gives a metal weak moments that the real one lacks, so this one's may not be real.", "In its magnetic order, a distortion strains the crystal by up to 0.3% and shifts atoms by up to 0.03 Å, which is averaged out in the structure that is given."]}, "run_times": {"this_property": ["r²SCAN single point with band energies, 13 runs (22 atoms, 120 k-points, spin-polarised): from 11 min (bands at 42 k-points) to 26 min (bands at 320 k-points) on 16 vCPUs (Intel Xeon), summing to 3.5 h.", "BoltzTraP2, band interpolation and Boltzmann transport, 5 runs (22 atoms): from 3 s (28 bands, 42 irreducible k-points) to 37 s (30 bands, 2,143 irreducible k-points) on 16 vCPUs (AMD EPYC), summing to 62 s.", "Together these used 57 vCPU-hours."]}}